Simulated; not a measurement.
{"formula": "Na6TlF12", "space_group": "R-3", "property": "magnetocrystalline anisotropy and orbital moments", "method": {"name": "r²SCAN with spin–orbit coupling, by second variation with a local stand-in for r²SCAN's exchange–correlation kernel in the spins' response", "program": "dft", "known_error": "Our tests hardly cover such a crystal, and so don't give its error."}, "notes": ["Orbital moments are means over a site's atoms, within atomic spheres, in second variation, and positive where parallel to the atom's spin.", "With so heavy an element, second variation can be a third off a self-consistent result.", "The finest k-mesh has 432 points, with 151 empty bands and a smearing of 0.05 eV.", "The anisotropy is for 0 K, and includes the dipolar energy. We haven't tested the orbital moments against measurements.", "An element's sites are numbered as they come in the structure.", "The remaining notes are on the crystal's structure and ground state.", "Where the moments lie on non-metals, the gap in r²SCAN can be far narrower than a hybrid functional's.", "r²SCAN can choose the wrong magnetic order, or give one to a crystal that really has none."], "caution": "Some of these results are doubtful; see the notes after them.", "values": {"anisotropy_constant_MJ_per_m3": -0.0029, "anisotropy_energy_meV_per_magnetic_atom": -0.0008, "easy_plane_at_right_angles_to": "c", "direction_is_clear_of_the_known_error": false, "spin_magnetisation_T": 0.13, "orbital_moments_μB": {"spins along c": {"F2": 0.004}, "spins along a": {"F2": 0.003}}}, "structure": {"cell": {"a": 10.139, "c": 9.113}, "sites": [["Na", "18f", 0.0582, 0.4733, 0.3205], ["Tl", "3a", 0, 0, 0], ["F", "18f", 0.0408, 0.2057, 0.8889], ["F", "18f", 0.0823, 0.2466, 0.3871]], "relaxed_in": "r²SCAN", "starting_structure": "a calculated one from the Alexandria database"}, "ground_state": {"method": "r²SCAN", "program": "dft", "energy_above_hull_meV_per_atom": 35, "magnetic_order": "ferromagnetic"}, "notes_on_the_results": {"notes": ["These values may be far off, even in sign, since it is an insulator in which F's moment isn't that of a d shell.", "Spin–orbit coupling is added to the collinear state by second variation. In r²SCAN the spin moments within atomic spheres are F2 0.48 μB. Without spin–orbit coupling, and on a rough k-mesh, the gap is about 1.1 eV.", "The spins come out lying in the plane at right angles to c. Along c they cost 0.0008 meV per magnetic atom more, so K = −0.0029 MJ/m³. K is less than semilocal functionals usually miss by in an insulator, so which direction is easier isn't settled.", "In meV per magnetic atom, the energy along a less that along c is made of −0.0005 from spin–orbit coupling in second variation and −0.0003 from the dipolar fields of every atom's moment, an anion's too (without a sample's shape). Half the change in each element's spin–orbit energy is Na +0.0000, Tl +0.0000, F −0.0005. That splits what two elements cause together equally between them, and would add up to the first part if second order were exact.", "The anisotropy field 2|K|/M would be 0.056 T, but no field, magnetic hardness or energy product is given as a value, since K's sign isn't settled."]}, "run_times": {"this_property": ["r²SCAN single point with force-theorem magnetic anisotropy, 2 runs (19 atoms, 54 k-points, spin-polarised): 23 s and 42 s (432-point k-mesh for the non-self-consistent bands) on 16 vCPUs.", "pymatgen, Ewald sums of magnetic dipoles: 1 s on 4 vCPUs (AMD EPYC).", "Together these used 17 vCPU-minutes."]}}